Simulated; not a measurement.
{"formula": "NbNi3Pd2", "space_group": "Cmmm", "property": "Bader charges", "method": {"name": "r²SCAN, with Bader's analysis of the density", "program": "our DFT code", "known_error": "In our tests on over 100 crystals, our DFT code's and VASP's mean charges of an element differed by 0.01 e in the median, and by about 0.3 e at most, in perchlorates, where our DFT code's match a calculation with all the electrons."}, "notes": ["Sites are numbered by element in the order of the structure's list, and are given only where an element's atoms differ by 0.05 e or more.", "A Bader charge is not an oxidation state: in a salt it's usually smaller, and in an alloy it also counts how the atoms share the space.", "Our own script averages the atoms' charges, and gives any maximum of the density on a bond between two like atoms of a non-metal or metalloid to those atoms.", "Electrons between the atoms, as in an electride, count as an atom's unless the density has a maximum there."], "structure": {"cell": {"a": 3.806, "b": 11.273, "c": 3.65}, "sites": [["Nb", "2a", 0, 0, 0], ["Ni", "2c", 0.5, 0, 0.5], ["Ni", "4j", 0, 0.1633, 0.5], ["Pd", "4i", 0, 0.3365, 0]], "relaxed_in": "r²SCAN", "starting_structure": "a calculated one from the Alexandria database"}, "values": {"mean_charges_e": {"Nb": 1.39, "Ni": -0.14, "Pd": -0.49}, "charges_of_unlike_sites_e": {"Ni1": -0.23, "Ni2": -0.09}, "mean_basin_volumes_Å3": {"Nb": 12.2, "Ni": 11.7, "Pd": 15.5}}, "ground_state": {"method": "r²SCAN", "program": "our DFT code", "energy_above_hull_meV_per_atom": 111, "magnetic_order": "none"}, "run_times": {"this_property": ["Our DFT code, r²SCAN single point with Bader charges (6 atoms, 1,080 k-points): 61 s on 4 vCPUs (Intel Xeon)."]}}